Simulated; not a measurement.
{"formula": "Ba5Sn2As6", "space_group": "Pbam", "property": "spin–orbit splittings at the band edges", "method": {"name": "r²SCAN with spin–orbit coupling", "program": "dft", "known_error": "In our tests on 11 semiconductors with no atom heavier than tellurium, r²SCAN's split-off energies were typically 5% under the measured ones (in Carrier and Wei, arXiv:cond-mat/0403409), while its gaps are usually too narrow, and its spin splittings have had only one test against measurement (Sakano et al., arXiv:1205.3005)."}, "notes": ["The bands, and so the gap, were made self-consistent with spin–orbit coupling, with no atom moved.", "The crystal has an inversion, which with time reversal keeps every level twofold, so no band's spins are split."], "caution": "The crystal's structure or ground state is in some doubt; see the notes after the results.", "structure": {"cell": {"a": 13.071, "b": 14.835, "c": 4.365}, "sites": [["Ba", "2a", 0, 0, 0], ["Ba", "4g", 0.1202, 0.2398, 0], ["Ba", "4g", 0.1261, 0.5694, 0], ["Sn", "4h", 0.2178, 0.8986, 0.5], ["As", "4g", 0.1392, 0.8102, 0], ["As", "4h", 0.0821, 0.3978, 0.5], ["As", "4h", 0.1744, 0.0722, 0.5]], "relaxed_in": "r²SCAN+rVV10", "starting_structure": "a guess, made by putting other elements into another crystal's structure, and relaxing or resizing it with learned potentials"}, "values": {"r²SCAN_gap_without_the_coupling_eV": 0.26, "r²SCAN_gap_with_the_coupling_eV": 0.22, "valence_top_at": "Γ", "conduction_bottom_at": "Γ", "valence_spin_splitting_meV": 0, "valence_spin_splitting_coefficient_α_eV_Å": 0, "conduction_spin_splitting_meV": 0, "conduction_spin_splitting_coefficient_α_eV_Å": 0}, "ground_state": {"method": "r²SCAN+rVV10", "program": "dft", "energy_above_hull_meV_per_atom": 0, "magnetic_order": "none"}, "notes_on_the_results": {"notes": ["Without the coupling, neither edge is a threefold level that lies clear of the other bands, so no split-off energy is given.", "The remaining notes are on the crystal's structure and ground state.", "The ground state's band edges weren't searched for again with spin–orbit coupling, so its gap with that may be too wide.", "In r²SCAN+rVV10, a gap as narrow as this crystal's is often half the real one, or less."]}, "run_times": {"this_property": ["r²SCAN single point (26 atoms, 12 k-points): 14 s on 4 vCPUs (AMD EPYC).", "r²SCAN single point (26 atoms, 60 k-points): 19 s on 16 vCPUs (Intel Xeon).", "r²SCAN single point with band energies, 2 runs (26 atoms, 32 k-points): 22 s (bands at 11 k-points) and 54 s (bands at 66 k-points) on 16 vCPUs (Intel Xeon).", "r²SCAN+SOC single point with band energies (26 atoms, 20 k-points, with a search for the band edges over many further k-points): 69 s on 16 vCPUs (Intel Xeon).", "Together these used 45 vCPU-minutes."]}}